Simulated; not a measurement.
{"formula": "Y2Ir4GaSn3", "space_group": "P-4m2", "property": "electric field gradients and quadrupole couplings", "method": {"name": "r²SCAN", "program": "dft", "known_error": "These runs use's own PAW data, which differ from the ground state's."}, "notes": ["The gradients are for atoms at rest. Vzz is the tensor's principal value of largest size. A coupling is the size of eQVzz/h, for the isotope's tabulated quadrupole moment Q (Stone, IAEA, INDC(NDS)-0833, 2021). A site's number counts its element's sites in the structure's order.", "Spin–orbit coupling is left out, which can move the gradients at and beside Ir and Sn. In our tests it moved some heavy elements' by next to nothing, and Bi's in Bi₂Se₃ by over half."], "caution": "Some of these results are doubtful; see the notes after them.", "structure": {"cell": {"a": 4.307, "c": 10.923}, "sites": [["Y", "2g", 0, 0.5, 0.2514], ["Ir", "1a", 0, 0, 0], ["Ir", "1b", 0.5, 0.5, 0], ["Ir", "2g", 0, 0.5, 0.6316], ["Ga", "1c", 0.5, 0.5, 0.5], ["Sn", "1d", 0, 0, 0.5], ["Sn", "2g", 0, 0.5, 0.8655]], "relaxed_in": "r²SCAN", "starting_structure": "a guess, made by putting other elements into a known structure and scaling its cell"}, "values": {"sites": {"Y": {"Vzz_1e21_V_per_m2": 3.11, "asymmetry": 0.05}, "Ir1": {"Vzz_1e21_V_per_m2": 8.95, "asymmetry": 0.0, "Vzz_axis": "along c", "isotope": "191Ir", "quadrupole_coupling_size_MHz": 177, "highest_NQR_line_MHz": 88.3}, "Ir2": {"Vzz_1e21_V_per_m2": 9.01, "asymmetry": 0.0, "Vzz_axis": "along c", "isotope": "191Ir", "quadrupole_coupling_size_MHz": 178, "highest_NQR_line_MHz": 88.9}, "Ir3": {"Vzz_1e21_V_per_m2": 7.98, "asymmetry": 0.31, "Vzz_axis": "at right angles to c", "isotope": "191Ir", "quadrupole_coupling_size_MHz": 157, "highest_NQR_line_MHz": 80.0}, "Ga": {"Vzz_1e21_V_per_m2": -1.86, "asymmetry": 0.0, "isotope": "69Ga", "quadrupole_coupling_size_MHz": 7.68, "highest_NQR_line_MHz": 3.84}, "Sn1": {"Vzz_1e21_V_per_m2": -4.65, "asymmetry": 0.0}, "Sn2": {"Vzz_1e21_V_per_m2": -8.97, "asymmetry": 0.01}}}, "ground_state": {"method": "r²SCAN", "program": "dft", "energy_above_hull_meV_per_atom": 104, "magnetic_order": "none"}, "notes_on_the_results": {"notes": ["By Löwdin's projections in the DFT code, Ir1's d orbitals hold 8.20 electrons, and dxy + dx²−y² − (dxz + dyz)/2 − dz² is −0.13, with z along the axis of Vzz; Ir2's d orbitals hold 8.19 electrons, and dxy + dx²−y² − (dxz + dyz)/2 − dz² is −0.12, with z along the axis of Vzz; Ir3's d orbitals hold 8.27 electrons, and dxy + dx²−y² − (dxz + dyz)/2 − dz² is −0.01, with z along the axis of Vzz. These counts move charge from anions to cations, so they compare only between sites with like neighbours, and to about 0.03 electron. A positive imbalance makes Vzz more positive, but uneven p orbitals, which aren't counted, often outweigh it.", "The gradient at Ir1, Ir2 and Ir3 is less sure than the known error says.", "At Y, Ga, Sn1 and Sn2, a coarser mesh of k-points may change the gradient by up to a quarter, or by 0.04 × 10²¹ V/m² where it is small."]}, "run_times": {"this_property": ["r²SCAN single point with electric field gradients (10 atoms, 1,960 k-points): 7.9 min on 4 vCPUs (Intel Xeon).", "r²SCAN single point with electric field gradients on a coarser k-mesh as a check (10 atoms, 968 k-points): 39 s on 4 vCPUs (Intel Xeon).", "r²SCAN single point (10 atoms, 432 k-points): 32 s on 4 vCPUs (AMD EPYC).", "Together these used 36 vCPU-minutes."]}}